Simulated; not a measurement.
{"material": "amorphous Ga₂Si₂O₇ on monolayer WSe₂", "family": "amorphous insulators on monolayer channels", "design": {"channel": "WSe2", "host": "Ga", "guest": "Si", "share": 0.5, "nitrogen": 0}, "what": "one periodic stack of amorphous Ga₂Si₂O₇ and monolayer WSe₂, with two interfaces", "formula": "Ga26W12H8O95Se24Si26", "method": "A stack is periodic, with one perfect trigonal prismatic sheet of 12 formula units between the two faces of a film of the insulator. The film was melted and quenched alone by the learned potential PET-MAD, with every mass set to 25 u, and four hydrogens on each face, which extra anions balance (two H₂O in an oxide). Restraints kept it within 21 Å, the anions apart, and each hydrogen on an anion near its face. That potential, with D3's dispersion, laid the sheet on the film and set the stack's height. Then r²SCAN+rVV10 relaxed its atoms for up to about eight steps at Γ, and r²SCAN at one other k-point lined up the sheet and the film's middle by the potentials at their atoms. The insulator's edges are medians over 6 cells of the glass alone, which PET-MAD quenched and r²SCAN relaxed. They are from PBE0 with 1/ε∞ of exact exchange, in one snapshot of PET-MAD's zero-point and 300 K vibrations. The sheet is cut from the 2H crystal, as r²SCAN+rVV10 relaxes that. Its edges are the free sheet's in HSE06, each moved as spin–orbit coupling moves r²SCAN's. The code is our DFT code, but for the crystal, the spin–orbit shifts and the glass's ε∞, which are VASP's.", "check_against_measurements": {"summary": "This method failed its check, against 20 barriers for holes by photoemission on MoS₂ and WS₂ of one or more layers. A change of insulator was 1.31 eV off (root mean square), where 0.5 was allowed and predicting no change gives 1.28. The values were 1.0 eV off, and the worst, one each of TiO₂ and ZnO, 2.5 eV. Three changes of channel on silica were 0.95 eV off, against 0.57. Six conduction edges by internal photoemission were from 0.4 eV too low to 1.4 eV too high. These figures are from before hydrogen was tethered to the anions in the melt. The channel's gap, which the barrier for electrons subtracts, is unchecked, as are the density, the permittivity and the bonds.", "properties": {}}, "caveats": ["The barriers rest on the dipoles of the film's faces, which the potential and the assumed amount of hydrogen set, and the standard errors leave that out. The potential feels no long-range field, and nothing keeps a film unpolarised. So a stack's barriers are for the film's middle, between faces whose own can differ by 2 eV. An insulator that is grown on a sheet may meet it quite differently, and its screening of the sheet's gap isn't included.", "A stack has a gap if r²SCAN gives it over 0.3 eV at its one k-point. The others are averaged in, and the mean is unsound if they are the majority.", "By our own rule, a cell is partly crystallised if its cations' strongest Bragg peak is over half a perfect crystal's. Glassy ones have 0.15 to 0.4 of it, and some lie between.", "The hybrid's gaps of these glasses can miss those of real films by about 2 eV either way. Silica's is 9.9 eV against a measured 8.9 (Afanas'ev and Stesmans, 2000).", "The quick quench leaves defects in some films, such as molecules of water, or silicon with under four anions."], "against_photoemission": "This very pair wasn't compared. In the check's SiO₂ on multilayer WSe₂, the insulator's conduction edge over the channel's valence edge is 0.41 eV below one group's measured value. This design may miss by another amount.", "this_stack": {"electron_barrier_ev": 0.682, "hole_barrier_ev": 4.393, "r2scan_gap_at_one_k_point_ev": 1.873}, "mean_of_all_stacks": {"electron_barrier_ev": 0.275, "hole_barrier_ev": 4.8, "percent_with_a_gap": 100.0}, "partly_crystallised": false, "strongest_bragg_peak_of_the_cations": 0.241, "closest_pair_across_without_hydrogen": {"atoms": "Se–O", "angstrom": 2.95}, "hydrogens_on_no_anion": 0, "oxygens_with_two_or_more_hydrogens": 1, "silicons_with_under_four_anions": 0, "quench_ps": 14.4, "structure_from_learned_potential": {"lattice_angstrom": [[11.424, 0.0, 0.0], [-5.712, 9.894, 0.0], [0.0, 0.0, 27.347]], "sites_fractional": [["W", 0.1612, 0.665, 0.0561], ["Se", 0.829, 0.332, 0.9951], ["Se", 0.8277, 0.3322, 0.1162], ["W", 0.3285, 0.0001, 0.0561], ["Se", 0.9949, 0.6657, 0.9953], ["Se", 0.9946, 0.6657, 0.1167], ["W", 0.1632, 0.1664, 0.0567], ["Se", 0.8285, 0.833, 0.995], ["Se", 0.8276, 0.8326, 0.1164], ["W", 0.3289, 0.4994, 0.0564], ["Se", 0.997, 0.1663, 0.996], ["Se", 0.9949, 0.165, 0.1168], ["W", 0.4944, 0.8322, 0.056], ["Se", 0.1622, 0.4987, 0.9953], ["Se", 0.1617, 0.4991, 0.1171], ["W", 0.4953, 0.3324, 0.0562], ["Se", 0.1614, 0.9998, 0.9958], ["Se", 0.1615, 0.9987, 0.117], ["W", 0.6613, 0.6656, 0.0558], ["Se", 0.3289, 0.3327, 0.9955], ["Se", 0.3294, 0.3331, 0.1175], ["W", 0.828, 0.9991, 0.0559], ["Se", 0.4948, 0.6656, 0.9952], ["Se", 0.4958, 0.6668, 0.1171], ["W", 0.6605, 0.1659, 0.0555], ["Se", 0.3276, 0.8323, 0.9956], ["Se", 0.3277, 0.8325, 0.1168], ["W", 0.8278, 0.4989, 0.0559], ["Se", 0.4945, 0.1661, 0.9948], ["Se", 0.4952, 0.1657, 0.117], ["W", 0.9947, 0.8325, 0.0561], ["Se", 0.6615, 0.4987, 0.9949], ["Se", 0.6619, 0.4997, 0.1168], ["W", 0.9959, 0.3327, 0.0562], ["Se", 0.6612, 0.9988, 0.9953], ["Se", 0.6609, 0.0002, 0.1159], ["O", 0.6724, 0.8449, 0.5453], ["O", 0.6216, 0.2555, 0.6726], ["Ga", 0.3806, 0.4253, 0.7022], ["O", 0.8745, 0.3722, 0.4119], ["O", 0.4077, 0.4746, 0.8178], ["O", 0.2146, 0.3474, 0.7386], ["O", 0.8448, 0.0862, 0.8996], ["O", 0.0179, 0.1191, 0.7031], ["Si", 0.5944, 0.7549, 0.3408], ["O", 0.7578, 0.8652, 0.3445], ["O", 0.7089, 0.8772, 0.7313], ["Ga", 0.2983, 0.1858, 0.2805], ["Ga", 0.929, 0.2321, 0.3814], ["O", 0.7134, 0.5082, 0.427], ["O", 0.2269, 0.561, 0.3914], ["Si", 0.3195, 0.1193, 0.8443], ["O", 0.0216, 0.8735, 0.309], ["Si", 0.1993, 0.4628, 0.6329], ["O", 0.8288, 0.1941, 0.5007], ["O", 0.939, 0.8615, 0.7136], ["O", 0.2335, 0.987, 0.8832], ["O", 0.2677, 0.1266, 0.3453], ["O", 0.7296, 0.3217, 0.2564], ["O", 0.6079, 0.246, 0.4532], ["Si", 0.9835, 0.7486, 0.7113], ["Si", 0.9704, 0.8365, 0.5429], ["Si", 0.0664, 0.4924, 0.5488], ["O", 0.1447, 0.8242, 0.7034], ["O", 0.9969, 0.501, 0.8049], ["O", 0.2828, 0.2285, 0.5368], ["Ga", 0.4869, 0.5227, 0.4906], ["Si", 0.7102, 0.8678, 0.7892], ["O", 0.9262, 0.3822, 0.5736], ["O", 0.4423, 0.0053, 0.4127], ["O", 0.9049, 0.803, 0.3996], ["O", 0.4655, 0.2874, 0.6192], ["O", 0.83, 0.8347, 0.8098], ["O", 0.8788, 0.726, 0.5034], ["O", 0.8197, 0.4482, 0.4958], ["O", 0.3768, 0.0039, 0.5103], ["Ga", 0.3815, 0.3577, 0.5805], ["Ga", 0.1725, 0.1723, 0.3945], ["Ga", 0.6685, 0.7873, 0.6746], ["Ga", 0.9989, 0.7494, 0.3548], ["Ga", 0.8307, 0.9804, 0.5772], ["O", 0.0572, 0.4604, 0.4898], ["O", 0.3826, 0.8588, 0.8751], ["O", 0.5517, 0.7492, 0.2842], ["O", 0.2225, 0.8992, 0.2537], ["O", 0.2467, 0.6057, 0.659], ["Ga", 0.2994, 0.0016, 0.3775], ["O", 0.8435, 0.9311, 0.6422], ["O", 0.5255, 0.8213, 0.3751], ["O", 0.7505, 0.4979, 0.5966], ["O", 0.464, 0.5433, 0.5574], ["Si", 0.2224, 0.9444, 0.6616], ["O", 0.5598, 0.4158, 0.5041], ["Si", 0.2458, 0.4411, 0.4131], ["Ga", 0.787, 0.6899, 0.4484], ["Ga", 0.2417, 0.3347, 0.8081], ["O", 0.147, 0.0839, 0.2467], ["O", 0.883, 0.6395, 0.8504], ["Si", 0.0618, 0.2741, 0.7133], ["Si", 0.5259, 0.5894, 0.7866], ["O", 0.5703, 0.6101, 0.359], ["Ga", 0.6541, 0.3225, 0.6096], ["O", 0.3155, 0.3683, 0.3773], ["O", 0.6208, 0.0934, 0.8804], ["O", 0.686, 0.6546, 0.6461], ["O", 0.9893, 0.0734, 0.3736], ["O", 0.8939, 0.6275, 0.6754], ["Si", 0.8139, 0.6873, 0.8078], ["O", 0.1791, 0.4629, 0.5747], ["Ga", 0.703, 0.1578, 0.4555], ["Si", 0.8666, 0.9244, 0.3881], ["Ga", 0.8048, 0.2254, 0.2806], ["O", 0.3825, 0.7716, 0.5643], ["Ga", 0.7809, 0.4496, 0.3731], ["O", 0.7424, 0.9439, 0.2128], ["O", 0.812, 0.9377, 0.4411], ["O", 0.1506, 0.7537, 0.8305], ["O", 0.7319, 0.0046, 0.8132], ["Ga", 0.5714, 0.9954, 0.3594], ["O", 0.1047, 0.351, 0.8343], ["O", 0.982, 0.8402, 0.2135], ["O", 0.4431, 0.3616, 0.2821], ["O", 0.6692, 0.0512, 0.2991], ["O", 0.1011, 0.6451, 0.5567], ["Si", 0.758, 0.1092, 0.857], ["O", 0.0985, 0.2954, 0.4154], ["O", 0.5762, 0.9624, 0.4758], ["O", 0.27, 0.8742, 0.6199], ["O", 0.9595, 0.9719, 0.5429], ["O", 0.9246, 0.7622, 0.5962], ["Ga", 0.351, 0.7687, 0.6311], ["O", 0.2264, 0.1743, 0.8236], ["O", 0.4132, 0.9822, 0.3241], ["Ga", 0.4836, 0.4341, 0.3461], ["O", 0.4608, 0.9267, 0.2307], ["O", 0.5708, 0.7386, 0.8087], ["O", 0.4591, 0.237, 0.8677], ["Ga", 0.5994, 0.9068, 0.2542], ["O", 0.492, 0.5894, 0.7288], ["Si", 0.9442, 0.4766, 0.4593], ["O", 0.3008, 0.7828, 0.4688], ["O", 0.9406, 0.6872, 0.769], ["O", 0.4386, 0.3108, 0.7161], ["O", 0.07, 0.349, 0.6628], ["Si", 0.0915, 0.9234, 0.2571], ["O", 0.0166, 0.6246, 0.4353], ["O", 0.9649, 0.2916, 0.7518], ["Si", 0.8111, 0.2299, 0.5569], ["Si", 0.2757, 0.8952, 0.8492], ["O", 0.3289, 0.4778, 0.4629], ["Ga", 0.579, 0.3033, 0.2807], ["Si", 0.6682, 0.3959, 0.4743], ["O", 0.3162, 0.4154, 0.6385], ["Si", 0.8089, 0.6335, 0.6265], ["Ga", 0.1922, 0.6884, 0.4154], ["Ga", 0.2418, 0.812, 0.5414], ["O", 0.8278, 0.1283, 0.5928], ["O", 0.1161, 0.9966, 0.6469], ["Si", 0.9803, 0.3496, 0.8071], ["O", 0.866, 0.1919, 0.219], ["O", 0.9454, 0.2925, 0.3205], ["Ga", 0.5129, 0.7192, 0.5745], ["Ga", 0.2579, 0.0804, 0.5048], ["O", 0.1769, 0.8168, 0.3768], ["Si", 0.3836, 0.9795, 0.2651], ["O", 0.894, 0.5804, 0.3342], ["Si", 0.981, 0.9829, 0.6741], ["O", 0.6658, 0.5767, 0.7913], ["O", 0.6203, 0.6827, 0.4626], ["O", 0.2296, 0.0803, 0.4367], ["Si", 0.4243, 0.9391, 0.4669], ["O", 0.3475, 0.0149, 0.8083], ["O", 0.1351, 0.9002, 0.5321], ["O", 0.4293, 0.1414, 0.2555], ["O", 0.5269, 0.7825, 0.6392], ["Ga", 0.6625, 0.8595, 0.4776], ["O", 0.8402, 0.2619, 0.8362], ["O", 0.6033, 0.357, 0.347], ["Si", 0.0026, 0.6377, 0.8175], ["Si", 0.4701, 0.2289, 0.6759], ["O", 0.6649, 0.2188, 0.5632], ["O", 0.3575, 0.0697, 0.6826], ["O", 0.7365, 0.1139, 0.3945], ["H", 0.792, 0.9022, 0.2252], ["H", 0.8388, 0.2304, 0.1928], ["H", 0.9231, 0.7467, 0.2216], ["H", 0.8216, 0.0861, 0.2134], ["H", 0.93, 0.0966, 0.8892], ["H", 0.5396, 0.004, 0.879], ["H", 0.3595, 0.8219, 0.9079], ["H", 0.5274, 0.2116, 0.8727]]}, "structure_after_r2scan": {"lattice_angstrom": [[11.424, 0.0, 0.0], [-5.712, 9.894, 0.0], [0.0, 0.0, 27.347]], "sites_fractional": [["W", 0.145, 0.6532, 0.0542], ["Se", 0.8132, 0.3207, 0.9927], ["Se", 0.8113, 0.3202, 0.1143], ["W", 0.3123, 0.9878, 0.0539], ["Se", 0.9793, 0.6546, 0.9929], ["Se", 0.9786, 0.6538, 0.1151], ["W", 0.1476, 0.1543, 0.0549], ["Se", 0.8128, 0.8212, 0.9927], ["Se", 0.8118, 0.8206, 0.1148], ["W", 0.3126, 0.4875, 0.0543], ["Se", 0.9822, 0.1546, 0.9943], ["Se", 0.9794, 0.1531, 0.1152], ["W", 0.4786, 0.8205, 0.054], ["Se", 0.1459, 0.487, 0.993], ["Se", 0.1458, 0.4873, 0.1154], ["W", 0.4796, 0.3208, 0.0539], ["Se", 0.1451, 0.9878, 0.9933], ["Se", 0.1467, 0.987, 0.1155], ["W", 0.6457, 0.6541, 0.0538], ["Se", 0.3125, 0.3206, 0.9932], ["Se", 0.3142, 0.3216, 0.1156], ["W", 0.8119, 0.9872, 0.054], ["Se", 0.4786, 0.6537, 0.9929], ["Se", 0.4797, 0.6547, 0.1152], ["W", 0.6445, 0.1535, 0.0532], ["Se", 0.3113, 0.8199, 0.9932], ["Se", 0.3118, 0.8206, 0.1151], ["W", 0.8124, 0.4878, 0.0537], ["Se", 0.4782, 0.154, 0.9923], ["Se", 0.4791, 0.1538, 0.115], ["W", 0.9792, 0.821, 0.0543], ["Se", 0.6458, 0.4874, 0.9926], ["Se", 0.6461, 0.4878, 0.1149], ["W", 0.9799, 0.3208, 0.0542], ["Se", 0.645, 0.9863, 0.9928], ["Se", 0.6446, 0.9882, 0.1144], ["O", 0.6749, 0.8492, 0.5462], ["O", 0.6243, 0.2529, 0.6733], ["Ga", 0.385, 0.429, 0.7015], ["O", 0.8763, 0.3759, 0.4126], ["O", 0.4116, 0.4738, 0.8127], ["O", 0.2184, 0.349, 0.7367], ["O", 0.8373, 0.0843, 0.9001], ["O", 0.0164, 0.1202, 0.7037], ["Si", 0.5973, 0.7588, 0.3422], ["O", 0.7609, 0.8674, 0.3464], ["O", 0.7135, 0.8758, 0.7321], ["Ga", 0.3002, 0.1894, 0.2808], ["Ga", 0.9335, 0.2305, 0.3822], ["O", 0.7178, 0.5126, 0.4285], ["O", 0.23, 0.5637, 0.3929], ["Si", 0.3271, 0.121, 0.8396], ["O", 0.0252, 0.8786, 0.3105], ["Si", 0.2037, 0.4647, 0.6322], ["O", 0.8326, 0.1945, 0.501], ["O", 0.9427, 0.8646, 0.7162], ["O", 0.2557, 0.0027, 0.8841], ["O", 0.2713, 0.1301, 0.3463], ["O", 0.737, 0.3311, 0.2632], ["O", 0.6116, 0.2499, 0.4547], ["Si", 0.9887, 0.753, 0.7137], ["Si", 0.9734, 0.8369, 0.5446], ["Si", 0.0706, 0.4946, 0.5486], ["O", 0.1496, 0.8279, 0.7052], ["O", 0.0034, 0.506, 0.8063], ["O", 0.2861, 0.2287, 0.5387], ["Ga", 0.4919, 0.5277, 0.491], ["Si", 0.713, 0.8696, 0.7902], ["O", 0.9313, 0.3832, 0.5735], ["O", 0.4463, 0.0106, 0.4136], ["O", 0.9102, 0.8077, 0.4013], ["O", 0.4731, 0.2922, 0.6195], ["O", 0.8312, 0.8362, 0.8123], ["O", 0.8795, 0.7267, 0.5054], ["O", 0.8239, 0.451, 0.4968], ["O", 0.3804, 0.0075, 0.5115], ["Ga", 0.3894, 0.3619, 0.5804], ["Ga", 0.1771, 0.1752, 0.3956], ["Ga", 0.6592, 0.7743, 0.6782], ["Ga", 0.0026, 0.7537, 0.3554], ["Ga", 0.833, 0.9798, 0.5795], ["O", 0.0604, 0.4625, 0.4897], ["O", 0.3915, 0.8615, 0.8713], ["O", 0.5545, 0.7547, 0.2859], ["O", 0.2257, 0.9038, 0.2557], ["O", 0.2494, 0.6065, 0.6588], ["Ga", 0.3045, 0.0044, 0.3769], ["O", 0.8431, 0.9278, 0.6436], ["O", 0.5301, 0.8263, 0.3772], ["O", 0.7586, 0.4984, 0.5988], ["O", 0.4689, 0.5473, 0.5578], ["Si", 0.2247, 0.9472, 0.663], ["O", 0.5642, 0.4204, 0.5057], ["Si", 0.2483, 0.4435, 0.4147], ["Ga", 0.7914, 0.6938, 0.4496], ["Ga", 0.2446, 0.3329, 0.8064], ["O", 0.1483, 0.0869, 0.2481], ["O", 0.8759, 0.6339, 0.8515], ["Si", 0.0644, 0.2768, 0.7124], ["Si", 0.5314, 0.5936, 0.7843], ["O", 0.5709, 0.6133, 0.3606], ["Ga", 0.6609, 0.3229, 0.6109], ["O", 0.3188, 0.3713, 0.3793], ["O", 0.621, 0.1006, 0.8768], ["O", 0.6884, 0.6531, 0.6462], ["O", 0.993, 0.0769, 0.3749], ["O", 0.8971, 0.6312, 0.6782], ["Si", 0.8161, 0.6896, 0.8085], ["O", 0.1846, 0.4668, 0.5741], ["Ga", 0.7069, 0.162, 0.456], ["Si", 0.8706, 0.9277, 0.3895], ["Ga", 0.8103, 0.2294, 0.2821], ["O", 0.3849, 0.7738, 0.565], ["Ga", 0.7823, 0.4514, 0.3738], ["O", 0.7472, 0.9509, 0.2128], ["O", 0.8171, 0.943, 0.4425], ["O", 0.1441, 0.7539, 0.8399], ["O", 0.7335, 0.0071, 0.8125], ["Ga", 0.5761, 0.9991, 0.3594], ["O", 0.111, 0.3535, 0.8327], ["O", 0.9852, 0.8443, 0.2145], ["O", 0.4453, 0.3649, 0.284], ["O", 0.6746, 0.0546, 0.2999], ["O", 0.1048, 0.6471, 0.5567], ["Si", 0.7591, 0.1126, 0.8563], ["O", 0.1017, 0.298, 0.4171], ["O", 0.5794, 0.9668, 0.4768], ["O", 0.273, 0.8766, 0.6214], ["O", 0.9624, 0.9722, 0.545], ["O", 0.9302, 0.7619, 0.5978], ["Ga", 0.3536, 0.7709, 0.6318], ["O", 0.2296, 0.1725, 0.8199], ["O", 0.4181, 0.9866, 0.3249], ["Ga", 0.486, 0.4374, 0.3475], ["O", 0.4649, 0.9302, 0.2321], ["O", 0.5721, 0.739, 0.8084], ["O", 0.4732, 0.245, 0.8546], ["Ga", 0.605, 0.9108, 0.254], ["O", 0.5002, 0.5979, 0.7256], ["Si", 0.9473, 0.48, 0.4597], ["O", 0.3043, 0.7874, 0.4697], ["O", 0.9488, 0.6943, 0.7718], ["O", 0.4482, 0.3194, 0.716], ["O", 0.0737, 0.3488, 0.661], ["Si", 0.0937, 0.9267, 0.258], ["O", 0.021, 0.6294, 0.4368], ["O", 0.971, 0.2999, 0.7508], ["Si", 0.8161, 0.2305, 0.5573], ["Si", 0.2793, 0.8972, 0.8506], ["O", 0.3319, 0.4809, 0.4646], ["Ga", 0.58, 0.3056, 0.2828], ["Si", 0.6726, 0.4004, 0.4755], ["O", 0.3218, 0.419, 0.6378], ["Si", 0.814, 0.6344, 0.6284], ["Ga", 0.1957, 0.6922, 0.4161], ["Ga", 0.2457, 0.814, 0.5416], ["O", 0.8334, 0.1302, 0.5936], ["O", 0.1161, 0.9964, 0.6484], ["Si", 0.986, 0.354, 0.8068], ["O", 0.8691, 0.2001, 0.2199], ["O", 0.9518, 0.2933, 0.3219], ["Ga", 0.5164, 0.7224, 0.5751], ["Ga", 0.2595, 0.0812, 0.5059], ["O", 0.181, 0.8198, 0.3773], ["Si", 0.3872, 0.9831, 0.2656], ["O", 0.8965, 0.5844, 0.336], ["Si", 0.9801, 0.9826, 0.6755], ["O", 0.6719, 0.5828, 0.7874], ["O", 0.625, 0.6879, 0.4636], ["O", 0.2316, 0.083, 0.4383], ["Si", 0.428, 0.9442, 0.4676], ["O", 0.3372, 0.0034, 0.8048], ["O", 0.1379, 0.9008, 0.5331], ["O", 0.4327, 0.1454, 0.2568], ["O", 0.5273, 0.781, 0.6401], ["Ga", 0.6667, 0.8649, 0.4784], ["O", 0.8462, 0.2646, 0.8354], ["O", 0.6039, 0.3597, 0.3494], ["Si", 0.0023, 0.6382, 0.8214], ["Si", 0.4751, 0.2324, 0.6764], ["O", 0.67, 0.2201, 0.5637], ["O", 0.3585, 0.0752, 0.6834], ["O", 0.7403, 0.1174, 0.3952], ["H", 0.7961, 0.9049, 0.2212], ["H", 0.8449, 0.24, 0.1932], ["H", 0.9338, 0.7478, 0.2188], ["H", 0.8285, 0.0962, 0.2132], ["H", 0.928, 0.103, 0.8942], ["H", 0.5423, 0.0098, 0.8785], ["H", 0.3679, 0.8025, 0.8993], ["H", 0.5399, 0.2199, 0.8636]]}, "definitions": "The barrier for holes is the channel's valence edge less the insulator's, and that for electrons is the insulator's conduction edge less the channel's. By our own rule, the glass's valence edge passes over one filled level for every 20 anions, which in oxides usually puts it 0.2 to 0.7 eV under the highest, and with nitrogen can put it further. Its conduction edge passes over up to as many empty levels that are spread over fewer than ten atoms.", "run_times": ["r²SCAN and HSE06 on the channel in our DFT code, 2 runs (3 to 12 atoms): 24 to 45 s each on 16 vCPUs (AMD EPYC, Intel Xeon).", "melt, quench and vibrations of the glass with PET-MAD, 6 runs (121 atoms): 2,472 to 2,570 s each on 4 vCPUs (AMD EPYC).", "r²SCAN relaxation of the glass in our DFT code, 6 runs (121 atoms): 271 to 536 s each on 16 vCPUs (AMD EPYC, Intel Xeon).", "levels of the glass in our DFT code, once with HSE06 and twice with dielectric-dependent PBE0, 6 runs (121 atoms): 306 to 722 s each on 16 vCPUs (AMD EPYC).", "melt and quench of the film with PET-MAD, 16 runs (155 atoms): 1,133 to 2,859 s each on 4 vCPUs (AMD EPYC, Intel Xeon).", "relaxation of the sheet on the film with PET-MAD and D3, 16 runs (191 atoms): 289 to 915 s each on 4 vCPUs (AMD EPYC, Intel Xeon).", "r²SCAN+rVV10 relaxation of the stack in our DFT code, 16 runs (191 atoms): 80 to 355 s each on 16 vCPUs (AMD EPYC, Intel Xeon)."]}